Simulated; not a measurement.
{"material": "amorphous SiO₂/largely crystalline HfO₂ with an oxide layer of 75% Ag and 25% Sr", "family": "dipole layers between amorphous silica and largely crystalline hafnia", "design": {"dopant": "Ag", "codopant": "Sr", "share": 25}, "added_cations_1e14_per_cm2": {"Ag": 5.44, "Sr": 1.81}, "method": "Learned potentials made this structure. NEP89 quenched the two films, and PET-MAD relaxed them, and then, with every mass set to 25 u, melted the middle of the stack at 5000 K, held it at 3200 K for 4.5 ps, cooled it to 1400 K in 9 ps and then to 100 K, and relaxed it. r²SCAN at 500 eV (PAW, Γ point, dipole correction) then relaxed it for up to 12 steps, towards 0.12 eV/Å. Atoms tagged 0 stayed where the potentials put them, and those tagged 2 moved as one body. The undoped stacks' and crystalline oxides' values were calculated beforehand in the DFT code, with the same PAW files. A threshold shift is the vacuum step of a blank, which is the same stack with a layer of HfO₂, less this stack's.", "check_against_measurements": "This method missed its check: for six elements, differences between mean shifts were 0.32 V off, where 0.25 was allowed and predicting no change gives 0.44. That supports a large change's direction, and not its size. The other quantities are unchecked. No measured shift was compared for Ag. Measured with Sr alone, in other stacks: the most negative of five caps of unknown dose (Kirsch et al., Applied Physics Letters, 2008), whose shifts were 0.25 to 0.6 V in size (Sivasubramani et al., VLSI Symposium 2007).", "limits": "There is no silicon channel, gate metal or fixed charge, and the layer was put at the interface by hand. The potentials have no explicit long-range electrostatics. PET-MAD's energies favour large dipoles more than r²SCAN's do, so it probably exaggerates differences between layers. The slab's free faces can set its gap. The melt's height is fixed by an assumed volume for each oxide, which the added thickness mostly repeats.", "note": "This is one small glass. Its step scatters from glass to glass by 0.6 to 1.2 V, depending on the layer, so only the mean of many is a prediction. A state's shares are as the DFT code divides it among the atoms, and another division would give other shares.", "zero_of_the_shifts": "The blank only adds HfO₂ to HfO₂, which should shift nothing, yet its vacuum step lies 0.26 ± 0.05 V from that of the stack with no layer, for an unknown cause. So the zero of these shifts is unsure by about that much, and those from the blank were mostly more negative than the measured ones.", "threshold_shift_of_all_cells_V": {"mean": -1.051, "standard_error": 0.075, "cells": 123, "mean_from_the_stack_with_no_layer": -0.787}, "r2SCAN": {"vacuum_step_hafnia_less_silica_eV": -0.616, "slab_gap_eV": 2.31, "highest_filled_state_shares": {"Si": 0.01, "O": 0.34, "Hf": 0.02, "Ag": 0.62, "Sr": 0.0}, "lowest_empty_state_shares": {"Si": 0.04, "O": 0.48, "Hf": 0.12, "Ag": 0.34, "Sr": 0.01}, "threshold_shift_V": -1.526, "largest_force_left_eV_per_angstrom": 0.327, "dopants": {"Ag": {"effective_coordination_number": 3.51, "oxygen_bond_angstrom": 2.3, "share_of_its_oxygens_on_Si": 0.86, "share_of_its_oxygens_on_Hf": 0.29}, "Sr": {"effective_coordination_number": 6.14, "oxygen_bond_angstrom": 2.492, "share_of_its_oxygens_on_Si": 0.36, "share_of_its_oxygens_on_Hf": 0.71}}, "Si_O_Si_bridges": 43, "oxygens_on_one_Si": 10, "O_O_bonds": 0}, "structure_from_the_learned_potentials": {"cell_angstrom": [10.5, 10.5, 29.0], "elements": "Si Si O O O Si O Si Si O O Si O O Si O O O O O O Si O O Si Si Si Si O O O Si O O O O Si O Si O O O O O Si O O O Si O O Si O Si O O Si O O O Si O Si O O O O O Si O Si O Hf O Hf O O O O O O O O O Hf Hf Hf Hf O O O O O O O Hf Hf Hf O O O O O Hf Hf O O O O Hf O Hf O O O Hf O Hf Hf O Hf O O Hf O O O O Hf Hf Hf O Hf O O O O O Hf O Hf O O O Ag Sr O Ag Ag O Ag Ag O Sr O O Ag", "tags": "1101001110111000010010110100001001100010000000110111110001011111001110111111111111212121212221121122212222212222121221221212122121211121211112221111111111111", "positions_angstrom": [[8.741, 6.279, 12.231], [5.602, 7.462, 9.662], [6.332, 1.3, 5.366], [1.95, 7.718, 11.588], [5.314, 8.679, 8.574], [4.929, 1.329, 6.22], [6.594, 0.166, 11.658], [8.225, 3.743, 10.744], [2.412, 3.418, 13.067], [9.841, 3.925, 7.093], [7.208, 2.617, 11.274], [10.105, 0.353, 12.264], [1.913, 3.236, 11.5], [1.359, 10.039, 5.613], [8.41, 9.022, 7.56], [3.289, 8.158, 5.793], [5.456, 6.79, 6.589], [7.817, 5.042, 11.65], [3.045, 9.826, 7.806], [9.927, 9.384, 7.131], [4.434, 6.402, 10.147], [8.284, 3.799, 7.555], [3.867, 4.073, 13.121], [8.786, 1.105, 12.755], [10.483, 0.13, 6.258], [1.279, 1.028, 14.69], [7.74, 1.018, 6.14], [6.879, 6.454, 7.284], [4.402, 2.863, 6.3], [0.426, 1.409, 7.128], [0.473, 1.161, 11.126], [3.821, 6.833, 6.572], [3.861, 0.31, 5.53], [1.292, 4.419, 13.71], [8.328, 6.344, 13.794], [8.003, 7.577, 6.955], [0.567, 2.962, 7.519], [3.082, 6.84, 8.05], [0.596, 2.743, 10.724], [7.867, 2.301, 7.127], [8.279, 9.181, 9.152], [9.19, 0.723, 5.387], [6.716, 6.516, 8.903], [3.444, 5.372, 5.946], [4.472, 10.071, 8.579], [1.948, 3.514, 6.945], [6.457, 1.943, 13.725], [4.345, 10.438, 10.165], [2.856, 9.693, 6.175], [0.19, 2.0, 15.206], [9.716, 9.533, 11.45], [3.27, 5.755, 9.213], [5.767, 8.316, 11.028], [1.238, 5.22, 15.119], [8.104, 3.951, 9.147], [0.556, 2.949, 9.137], [3.469, 4.04, 6.895], [2.402, 1.938, 13.817], [7.447, 10.14, 6.922], [2.132, 10.488, 15.653], [7.226, 1.447, 12.432], [4.292, 9.803, 12.709], [0.907, 6.779, 10.823], [10.33, 6.096, 11.875], [3.98, 4.497, 8.4], [5.157, 0.792, 7.753], [1.831, 5.662, 9.984], [9.728, 3.428, 11.227], [5.254, 9.819, 11.43], [7.414, 4.981, 6.859], [9.138, 8.492, 10.377], [10.417, 7.636, 9.808], [5.636, 9.172, 18.405], [4.156, 7.86, 17.351], [7.465, 1.233, 19.462], [9.752, 5.641, 18.91], [5.731, 0.206, 19.777], [2.326, 4.53, 16.111], [7.45, 9.939, 18.052], [4.469, 4.988, 17.362], [6.719, 5.184, 18.928], [7.35, 2.213, 17.706], [2.373, 9.597, 23.625], [5.825, 8.038, 19.933], [2.37, 2.913, 22.1], [2.418, 3.738, 18.014], [5.87, 8.162, 22.105], [9.346, 9.134, 18.213], [4.121, 6.759, 21.619], [5.893, 2.774, 19.879], [9.372, 9.593, 23.63], [7.62, 9.281, 21.813], [2.37, 1.537, 23.572], [4.081, 10.37, 17.901], [7.146, 4.647, 16.204], [4.123, 0.248, 23.197], [0.824, 6.911, 19.423], [2.118, 9.676, 17.602], [2.371, 6.787, 23.575], [0.621, 9.28, 21.81], [0.624, 6.76, 21.619], [0.278, 0.052, 17.714], [0.621, 4.03, 21.807], [5.871, 2.914, 22.1], [7.622, 0.246, 23.198], [2.368, 4.346, 23.626], [7.619, 6.761, 21.619], [2.109, 5.454, 18.882], [4.12, 1.51, 21.616], [7.621, 5.497, 23.198], [0.623, 1.509, 21.614], [9.371, 2.913, 22.099], [9.577, 8.129, 19.897], [5.872, 4.342, 23.629], [4.165, 2.576, 17.875], [4.12, 5.497, 23.201], [7.622, 1.509, 21.615], [3.774, 6.344, 16.124], [0.622, 5.496, 23.198], [9.371, 6.784, 23.573], [0.491, 1.445, 19.38], [4.121, 4.031, 21.812], [9.272, 0.377, 19.634], [9.371, 8.163, 22.104], [2.166, 0.296, 19.342], [4.124, 9.283, 21.808], [9.371, 1.533, 23.568], [0.834, 8.089, 17.757], [2.372, 8.163, 22.103], [4.024, 1.318, 19.462], [0.622, 0.248, 23.196], [10.262, 5.349, 15.709], [8.323, 5.018, 19.945], [9.07, 3.07, 19.998], [5.87, 9.591, 23.634], [2.386, 7.992, 20.018], [9.372, 4.344, 23.627], [2.46, 2.751, 19.951], [6.022, 3.709, 17.797], [0.737, 2.772, 17.959], [8.472, 6.095, 15.84], [5.872, 1.531, 23.567], [7.622, 4.031, 21.81], [5.868, 6.782, 23.575], [3.421, 6.216, 12.545], [6.176, 4.373, 13.755], [8.539, 7.722, 16.89], [2.151, 9.899, 11.053], [4.896, 8.176, 13.858], [0.616, 0.007, 13.49], [4.53, 1.051, 14.427], [2.01, 8.58, 13.875], [8.239, 7.523, 11.311], [4.336, 6.264, 19.447], [5.199, 6.397, 14.814], [2.014, 6.678, 15.032], [9.064, 2.12, 16.472]]}, "structure_after_r2SCAN": {"cell_angstrom": [10.5, 10.5, 29.0], "elements": "Si Si O O O Si O Si Si O O Si O O Si O O O O O O Si O O Si Si Si Si O O O Si O O O O Si O Si O O O O O Si O O O Si O O Si O Si O O Si O O O Si O Si O O O O O Si O Si O Hf O Hf O O O O O O O O O Hf Hf Hf Hf O O O O O O O Hf Hf Hf O O O O O Hf Hf O O O O Hf O Hf O O O Hf O Hf Hf O Hf O O Hf O O O O Hf Hf Hf O Hf O O O O O Hf O Hf O O O Ag Sr O Ag Ag O Ag Ag O Sr O O Ag", "tags": "1101001110111000010010110100001001100010000000110111110001011111001110111111111111212121212221121122212222212222121221221212122121211121211112221111111111111", "positions_angstrom": [[8.825, 6.365, 12.276], [5.623, 7.48, 9.661], [6.332, 1.3, 5.366], [2.026, 7.798, 11.54], [5.314, 8.679, 8.574], [4.929, 1.329, 6.22], [6.737, 0.21, 11.556], [8.325, 3.819, 10.754], [2.578, 3.284, 12.813], [9.841, 3.925, 7.093], [7.332, 2.704, 11.36], [10.148, 0.383, 12.256], [2.155, 3.206, 11.218], [1.359, 10.039, 5.613], [8.41, 9.022, 7.56], [3.289, 8.158, 5.793], [5.456, 6.79, 6.589], [7.916, 5.134, 11.634], [3.045, 9.826, 7.806], [9.927, 9.384, 7.131], [4.457, 6.416, 10.132], [8.284, 3.799, 7.555], [3.938, 4.087, 13.04], [8.842, 1.117, 12.82], [10.483, 0.13, 6.258], [1.626, 0.918, 14.453], [7.74, 1.018, 6.14], [6.879, 6.454, 7.284], [4.402, 2.863, 6.3], [0.426, 1.409, 7.128], [0.513, 1.262, 11.194], [3.821, 6.833, 6.572], [3.861, 0.31, 5.53], [1.262, 4.069, 13.393], [8.438, 6.441, 13.838], [8.003, 7.577, 6.955], [0.567, 2.962, 7.519], [3.082, 6.84, 8.05], [0.683, 2.796, 10.708], [7.867, 2.301, 7.127], [8.279, 9.181, 9.152], [9.19, 0.723, 5.387], [6.716, 6.516, 8.903], [3.444, 5.372, 5.946], [4.472, 10.071, 8.579], [1.948, 3.514, 6.945], [6.437, 1.897, 13.695], [4.426, 10.473, 10.15], [2.856, 9.693, 6.175], [0.688, 1.958, 15.122], [9.761, 9.632, 11.35], [3.278, 5.762, 9.217], [5.832, 8.345, 11.004], [1.185, 4.927, 14.75], [8.104, 3.951, 9.147], [0.556, 2.949, 9.137], [3.469, 4.04, 6.895], [2.626, 1.752, 13.398], [7.447, 10.14, 6.922], [2.588, 10.368, 15.275], [7.29, 1.454, 12.439], [4.47, 9.918, 12.693], [0.961, 6.856, 10.826], [10.412, 6.193, 11.917], [3.98, 4.497, 8.4], [5.157, 0.792, 7.753], [1.846, 5.698, 9.992], [9.846, 3.553, 11.209], [5.377, 9.876, 11.388], [7.414, 4.981, 6.859], [9.174, 8.524, 10.369], [10.435, 7.649, 9.791], [6.413, 9.159, 17.895], [3.722, 7.589, 16.794], [7.99, 1.372, 18.93], [9.68, 5.691, 18.1], [6.321, 0.166, 19.25], [2.333, 4.342, 15.759], [8.045, 10.274, 17.499], [4.523, 4.833, 16.959], [6.774, 5.144, 18.621], [7.627, 2.343, 17.196], [2.696, 9.546, 23.115], [6.217, 7.987, 19.38], [2.693, 2.862, 21.589], [2.707, 3.563, 17.624], [6.193, 8.111, 21.595], [9.717, 9.148, 17.847], [4.444, 6.708, 21.109], [6.158, 2.702, 19.396], [9.695, 9.542, 23.12], [7.943, 9.23, 21.302], [2.693, 1.486, 23.062], [4.626, 9.998, 17.475], [7.22, 4.739, 15.945], [4.446, 0.197, 22.687], [0.932, 6.686, 18.873], [2.618, 9.172, 17.522], [2.694, 6.736, 23.065], [0.944, 9.229, 21.299], [0.947, 6.708, 21.108], [0.857, -0.214, 17.437], [0.944, 3.979, 21.297], [6.194, 2.863, 21.59], [7.945, 0.195, 22.688], [2.692, 4.294, 23.116], [7.942, 6.71, 21.109], [2.259, 5.253, 18.547], [4.443, 1.458, 21.106], [7.944, 5.446, 22.688], [0.946, 1.458, 21.104], [9.694, 2.862, 21.589], [9.833, 8.023, 19.474], [6.195, 4.291, 23.118], [4.457, 2.334, 17.348], [4.444, 5.446, 22.69], [7.945, 1.458, 21.105], [3.689, 6.059, 15.597], [0.945, 5.445, 22.687], [9.694, 6.733, 23.062], [1.058, 1.177, 18.966], [4.444, 3.98, 21.301], [9.718, 0.32, 19.258], [9.694, 8.112, 21.593], [2.762, 0.083, 19.045], [4.447, 9.232, 21.298], [9.694, 1.482, 23.058], [0.864, 7.832, 17.26], [2.695, 8.112, 21.592], [4.517, 1.123, 18.98], [0.945, 0.197, 22.685], [10.251, 5.094, 15.403], [8.452, 5.068, 19.462], [9.247, 3.138, 19.486], [6.193, 9.54, 23.124], [2.542, 7.963, 19.322], [9.695, 4.292, 23.116], [2.872, 2.583, 19.479], [6.161, 3.639, 17.408], [1.009, 2.62, 17.685], [8.623, 6.089, 15.901], [6.195, 1.48, 23.057], [7.945, 3.98, 21.299], [6.191, 6.731, 23.064], [3.519, 6.267, 12.436], [6.311, 4.361, 13.549], [8.223, 7.838, 16.845], [2.349, 10.034, 11.458], [4.993, 8.254, 13.807], [0.661, -0.064, 13.442], [4.768, 0.786, 14.791], [2.122, 8.498, 14.022], [8.299, 7.601, 11.362], [4.508, 6.341, 18.866], [5.239, 6.342, 14.466], [1.933, 6.372, 14.514], [9.41, 2.169, 16.098]]}, "run_times": ["melt and quench of 2 cells with the learned potential PET-MAD, 64 runs (157 atoms): 2,708 to 5,599 s each on 4 vCPUs (AMD EPYC, Intel Xeon).", "r²SCAN relaxation, 125 runs (157 atoms): 108 to 845 s each on 16 vCPUs (AMD EPYC, Intel Xeon).", "HSE06 single point, 4 runs (157 atoms): 424 to 968 s each on 16 vCPUs (AMD EPYC, Intel Xeon)."]}